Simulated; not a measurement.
{"formula": "SrZrO3", "space_group": "I4/mcm", "property": "surface energy and band edges", "of": {"face": "(1 1 0)", "terminations": ["Sr2O2, with O at 1.57 Å beneath it as cut", "O, with Zr2O2 at 0.47 Å beneath it as cut"]}, "method": {"name": "r²SCAN on a slab, with HSE06 for the band edges that are marked so", "program": "dft", "known_error": "In our tests on ten faces, ionisation energies were on average 0.4 eV off in HSE06 and 0.8 in r²SCAN, and up to 1.1 and 1.7 too low (MgO), and seven faces' affinities 0.3 and 0.4 eV off on average, and up to 0.9 and 1.2; the surface energy is untested."}, "notes": ["The band edges are the crystal's own, and leave out the face's states in the gap, which either side may hold.", "The cut breaks 17.6 Sr–O (2.61 to 2.89 Å) and 5.9 Zr–O (2.09 Å) bonds per nm², besides 5.9 Sr–O (3.27 Å) contacts, for the two new faces together.", "The slab's two sides differ, so its energy and stress are their means, and any pair of numbers is in the order of the terminations.", "The slab is bare and stoichiometric. A learned potential (PET-OMat) chose its cut and starting positions, from which r²SCAN relaxed it, with its middle held. A reconstruction may have been missed.", "The remaining notes are on the crystal's structure and ground state.", "A real form can lie above another if it is made at high pressure or temperature. DFT can also misrank two forms, as r²SCAN puts rutile above anatase, and hcp Co above bcc.", "The gap in r²SCAN is typically 20 to 30% too narrow, by our tests."], "caution": "Some of these results are doubtful; see the notes after them.", "values": {"mean_surface_energy_J_per_m2": 1.21, "ionisation_energy_eV": [4.62, 5.95], "electron_affinity_eV": [0.38, 1.72], "ionisation_energy_hse06_eV": [5.3, 6.55], "electron_affinity_hse06_eV": [0.08, 1.33], "filled_surface_states_above_valence_top_eV": 0.7, "empty_surface_states_below_conduction_bottom_eV": 0.32, "mean_tensile_surface_stress_averaged_over_directions_N_per_m": 1.0, "outer_atoms_move_out_from_slab_middle_A": [{"Sr": -0.23, "O": -0.02}, {"O": -0.02}]}, "structure": {"cell": {"a": 5.771, "c": 8.358}, "sites": [["Sr", "4b", 0, 0.5, 0.25], ["Zr", "4c", 0, 0, 0], ["O", "4a", 0, 0, 0.25], ["O", "8h", 0.192, 0.692, 0]], "relaxed_in": "r²SCAN", "starting_structure": "a calculated one from the Materials Project", "slab": {"atoms": 50, "thickness_A": 20.4, "surface_cell": {"a": 5.84, "b": 5.84, "gamma": 91.4}}}, "ground_state": {"method": "r²SCAN", "program": "dft", "energy_above_hull_meV_per_atom": 10, "magnetic_order": "none"}, "notes_on_the_results": {"notes": ["The lowest of the face's empty states lies only 0.71 eV under the lower of the two vacuum levels. If it's on that side, it may reach well outside the face.", "The remaining notes are on the crystal's structure and ground state.", "The crystal lies 10 meV per atom above another structure of this formula, a measured one (COD 1528398) in space group Pnma."]}, "run_times": {"this_property": ["The learned potential PET-OMat, first guess at the structure, which DFT may not use (10 atoms): 7 s on 4 vCPUs (Intel Xeon).", "The learned potential PET-OMat, screening and relaxations of candidate slabs, 3 runs (at most 128 atoms): from 97 s (1 face) to 10 min (12 faces) on 16 vCPUs, summing to 14 min.", "r²SCAN single point, 5 runs (cell with vacuum): from 19 s (50 atoms, 16 k-points) to 61 s (100 atoms, 8 k-points) on 16 vCPUs (AMD EPYC), summing to 2.5 min.", "r²SCAN single point, 9 runs: from 6 s (10 atoms, 96 k-points) to 55 s (50 atoms, 16 k-points, cell with vacuum) on 4 vCPUs (AMD EPYC), summing to 3.7 min.", "r²SCAN relaxation in a fixed cell, 6 runs (cell with vacuum): from 10 s (30 atoms, 9 k-points, 6 steps) to 1.8 min (100 atoms, 6 k-points, 8 steps) on 16 vCPUs (AMD EPYC), summing to 3.2 min.", "r²SCAN single point with band energies, 3 runs (cell with vacuum): from 28 s (50 atoms, 16 k-points, bands at 17 k-points) to 2.0 min (100 atoms, 8 k-points, bands at 18 k-points) on 16 vCPUs (AMD EPYC), summing to 3.1 min.", "r²SCAN single point with band energies (10 atoms, 75 k-points, bands at 1 k-point): 3 s on 4 vCPUs (AMD EPYC).", "HSE06 single point with band energies (10 atoms, 75 k-points, bands at 3 k-points): 12 s on 16 vCPUs (AMD EPYC).", "HSE06 single point, 3 runs (cell with vacuum): from 1.9 min (30 atoms, 9 k-points) to 88 min (60 atoms, 6 k-points) on 16 vCPUs (AMD EPYC), summing to 93 min.", "Together these used 31 vCPU-hours.", "These runs were for 3 cuts of its faces together."]}}